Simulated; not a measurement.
{"formula": "NOBr", "space_group": "P2_1/c", "property": "spin–orbit splittings at the band edges", "method": {"name": "r²SCAN with spin–orbit coupling", "program": "dft", "known_error": "In our tests on 11 semiconductors with no atom heavier than tellurium, r²SCAN's split-off energies were typically 5% under the measured ones (in Carrier and Wei, arXiv:cond-mat/0403409), while its gaps are usually too narrow, and its spin splittings have had only one test against measurement (Sakano et al., arXiv:1205.3005)."}, "notes": ["The bands, and so the gap, were made self-consistent with spin–orbit coupling, with no atom moved.", "The crystal has an inversion, which with time reversal keeps every level twofold, so no band's spins are split.", "Coordinates of k are in the reciprocal axes of the conventional cell."], "caution": "The crystal's structure or ground state is in some doubt; see the notes after the results.", "values": {"r²SCAN_gap_without_the_coupling_eV": 1.57, "r²SCAN_gap_with_the_coupling_eV": 1.53, "valence_top_at": "near k = (0.29, 0, −0.08)", "conduction_bottom_at": "near k = (0.5, 0.38, 0)", "valence_spin_splitting_meV": 0, "valence_spin_splitting_coefficient_α_eV_Å": 0, "conduction_spin_splitting_meV": 0, "conduction_spin_splitting_coefficient_α_eV_Å": 0}, "structure": {"cell": {"a": 6.174, "b": 4.419, "c": 9.595, "beta": 113.43}, "sites": [["N", "4e", 0.1979, 0.083, 0.4247], ["Br", "4e", 0.2156, 0.7568, 0.6756], ["O", "4e", 0.3246, 0.2245, 0.9556]], "relaxed_in": "r²SCAN+rVV10", "starting_structure": "a calculated one from the Materials Project"}, "ground_state": {"method": "r²SCAN+rVV10", "program": "dft", "energy_above_hull_meV_per_atom": 177, "magnetic_order": "none"}, "notes_on_the_results": {"notes": ["Without the coupling, neither edge is a threefold level that lies clear of the other bands, so no split-off energy is given.", "The remaining notes are on the crystal's structure and ground state.", "The crystal's relaxation moved far from the starting structure.", "In our tests on crystals of molecules, so narrow a gap in r²SCAN+rVV10 was typically 25 to 40% narrower than HSE06's, which may itself be too narrow."]}, "run_times": {"this_property": ["r²SCAN single point, 2 runs (12 atoms): 6 s (36 k-points) and 14 s (168 k-points) on 4 vCPUs (Intel Xeon).", "r²SCAN single point with band energies (12 atoms, 36 k-points, bands at 110 k-points): 5 s on 16 vCPUs (Intel Xeon).", "r²SCAN single point with band energies, 2 runs (12 atoms, 36 k-points): 7 s (bands at 10 k-points) and 12 s (bands at 63 k-points) on 4 vCPUs (Intel Xeon).", "r²SCAN+SOC single point with band energies (12 atoms, 36 k-points, with a search for the band edges over many further k-points): 9 s on 16 vCPUs (Intel Xeon).", "Together these used 6.3 vCPU-minutes."]}}